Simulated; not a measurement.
{"formula": "Hg2TaV2S6", "space_group": "P-1", "property": "electric field gradients and quadrupole couplings", "method": {"name": "r²SCAN+rVV10", "program": "dft", "known_error": "These runs use the DFT code's usual PAW data, as the ground state did."}, "notes": ["The gradients are for atoms at rest. Vzz is the tensor's principal value of largest size. A coupling is the size of eQVzz/h, for the isotope's tabulated quadrupole moment Q (Stone, IAEA, INDC(NDS)-0833, 2021). A site's number counts its element's sites in the structure's order.", "Spin–orbit coupling is left out, which can move the gradients at and beside Hg and Ta. In our tests it moved some heavy elements' by next to nothing, and Bi's in Bi₂Se₃ by over half.", "We haven't compared a gradient at Hg with measurement, so the known error doesn't cover it.", "The gradients are those of the magnetic state, whose order, uneven filling of the orbitals or slight distortion can give a site a gradient or an asymmetry that the structure's symmetry forbids. Where it makes a site's atoms differ, the largest is given. An NQR line leaves out the hyperfine field of that order, which would split it.", "The remaining notes are on the crystal's structure and ground state.", "Without a U, r²SCAN+rVV10 can turn an insulating sulfide or selenide with moments into a metal, as r²SCAN did GaV₄S₈ in our tests, though most such metals had no gap in HSE06 either.", "r²SCAN+rVV10 can give a metal moments that are too large, or that the real one lacks, and can choose the wrong order."], "caution": "Some of these results are doubtful; see the notes after them.", "values": {"sites": {"Hg": {"Vzz_1e21_V_per_m2": 22.4, "asymmetry": 0.95, "Vzz_axis": "at 89° to its shortest bond (to Hg)", "isotope": "201Hg", "quadrupole_coupling_size_MHz": 210, "highest_NQR_line_MHz": 120}, "Ta": {"Vzz_1e21_V_per_m2": 14.2, "asymmetry": 0.77, "isotope": "181Ta", "quadrupole_coupling_size_MHz": 1085, "highest_NQR_line_MHz": 218}, "V": {"Vzz_1e21_V_per_m2": -3.2, "asymmetry": 0.33, "isotope": "51V", "quadrupole_coupling_size_MHz": 4.03, "highest_NQR_line_MHz": 0.853}, "S1": {"Vzz_1e21_V_per_m2": -2.07, "asymmetry": 0.28, "isotope": "33S", "quadrupole_coupling_size_MHz": 3.47, "highest_NQR_line_MHz": 1.76}, "S2": {"Vzz_1e21_V_per_m2": -2.02, "asymmetry": 0.9, "isotope": "33S", "quadrupole_coupling_size_MHz": 3.39, "highest_NQR_line_MHz": 1.91}, "S3": {"Vzz_1e21_V_per_m2": -2.58, "asymmetry": 0.25, "isotope": "33S", "quadrupole_coupling_size_MHz": 4.33, "highest_NQR_line_MHz": 2.19}}}, "structure": {"cell": {"a": 5.753, "b": 5.816, "c": 8.891, "alpha": 101.33, "beta": 93.23, "gamma": 119.25}, "sites": [["Hg", "2i", 0.2533, 0.0053, 0.5038], ["Ta", "1a", 0, 0, 0], ["V", "2i", 0.3514, 0.6559, 0.0006], ["S", "2i", 0.0511, 0.7311, 0.1606], ["S", "2i", 0.2899, 0.9239, 0.8357], ["S", "2i", 0.3899, 0.4154, 0.176]], "relaxed_in": "r²SCAN+rVV10", "starting_structure": "a calculated one from the Alexandria database"}, "ground_state": {"method": "r²SCAN+rVV10", "program": "dft", "energy_above_hull_meV_per_atom": 74, "magnetic_order": "ferromagnetic", "kind_of_order_is_decided_in_this_method": false}, "notes_on_the_results": {"notes": ["At Ta, V, S1, S2 and S3, a coarser mesh of k-points may change the gradient by up to a quarter, or by 0.04 × 10²¹ V/m² where it is small.", "Where the asymmetry is near 1, Vzz's sign and axis say little.", "The remaining notes are on the crystal's structure and ground state.", "The crystal's relaxation began in space group C2/m with 11 atoms in the primitive cell, and didn't keep that symmetry.", "The magnetic order is undecided, since the lowest states are too close to rank with confidence."]}, "run_times": {"this_property": ["r²SCAN+rVV10 single point with electric field gradients (22 atoms, 420 k-points, spin-polarised): 7.2 min on 16 vCPUs (Intel Xeon).", "r²SCAN+rVV10 single point with electric field gradients on a coarser k-mesh as a check (22 atoms, 210 k-points, spin-polarised): 3.5 min on 16 vCPUs (Intel Xeon).", "Together these used 2.8 vCPU-hours."]}}